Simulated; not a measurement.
{"formula": "Fe3RuPt12", "space_group": "P4/mmm", "property": "magnetic ground state among collinear orders", "method": {"name": "r²SCAN", "program": "dft", "known_error": "On metals of V to Ni other than oxides and halides in our tests, it told rightly whether a magnet has a net moment or is an antiferromagnet in 82 of 96, made strong magnets' net moments 14% too large on average, and gave moments to 13 of 22 that have no magnetic order. Its competing phases and elements may have used any of our builds. Put on one zero, their energies agreed within 0.13 meV per atom in nine of ten, but about one magnetic run in fifty ended in another state."}, "notes": ["The moments are spins alone, and a site's is that within a sphere whose radius is about 0.4 of its atom's shortest bond.", "A label such as Fe1 counts that element's sites, in the structure's order.", "The values with spin–orbit coupling rest on a further run, with no atom moved and the spins started along c. All the others leave it out.", "r²SCAN puts the magnetic metals Cr, Fe and Co too low in energy beside many of their compounds, so one that has been made can seem unstable, most of all where that element is among its competing phases.", "Plain r²SCAN's moments in the antiferromagnetic metals that we tested were about right where the measured ones are large, but 1 to 2 μB too high where those are about 2 μB or less. Plain r²SCAN also gives moments, small or large, to many metals that have no magnetic order.", "The magnetic orders were compared without spin–orbit coupling, which is strong on Ru, and can change which is lowest."], "caution": "Some of these results are doubtful; see the notes after them.", "values": {"magnetic_order": "antiferromagnetic", "kind_of_order_is_decided_in_this_method": true, "net_moment_μB_per_formula_unit": 0.0, "site_moments_μB": {"Fe1": [3.6, -3.6], "Fe2": [3.59, -3.59], "Ru": [1.88, -1.88]}, "with_spin_orbit": {"sizes_of_spin_moments_μB": {"Fe": 3.57, "Ru": 1.71}}, "without_it_on_the_same_k_points": {"sizes_of_spin_moments_μB": {"Fe": 3.59, "Ru": 1.74}}, "list_of_orders": [{"order": "the ground state's order (spins opposed in none of the Fe1–Fe2 pairs at 3.87 Å, all of the Fe1–Fe1 pairs at 3.90 Å and none of the Fe2–Ru pairs at 3.94 Å)", "energy_meV_per_magnetic_atom": -55}, {"order": "spins opposed in all of the Fe1–Fe2 pairs at 3.87 Å, none of the Fe1–Fe1 pairs at 3.90 Å and all of the Fe2–Ru pairs at 3.94 Å", "energy_meV_per_magnetic_atom": -39}, {"order": "spins opposed in all of the Fe1–Fe2 pairs at 3.87 Å, half of the Fe1–Fe1 pairs at 3.90 Å and all of the Fe2–Ru pairs at 3.94 Å", "energy_meV_per_magnetic_atom": -25}, {"order": "Fe opposed to Ru (spins opposed in none of the Fe1–Fe2 pairs at 3.87 Å, none of the Fe1–Fe1 pairs at 3.90 Å and all of the Fe2–Ru pairs at 3.94 Å)", "energy_meV_per_magnetic_atom": -6.2}, {"order": "parallel spins", "energy_meV_per_magnetic_atom": 0}]}, "structure": {"cell": {"a": 3.899, "c": 15.518}, "sites": [["Fe", "1a", 0, 0, 0], ["Fe", "2g", 0, 0, 0.2481], ["Ru", "1b", 0, 0, 0.5], ["Pt", "1c", 0.5, 0.5, 0], ["Pt", "1d", 0.5, 0.5, 0.5], ["Pt", "2h", 0.5, 0.5, 0.2483], ["Pt", "4i", 0, 0.5, 0.1242], ["Pt", "4i", 0, 0.5, 0.372]], "relaxed_in": "r²SCAN", "starting_structure": "a calculated one from the Alexandria database"}, "ground_state": {"method": "r²SCAN", "program": "dft", "energy_above_hull_meV_per_atom": 22}, "notes_on_the_results": {"notes": ["By their coarse meshes of k-points, the list's energies can be several meV off.", "Spins are parallel out to 3.85 Å, and opposed in all of the Fe1–Fe1 pairs at 3.90 Å and in all of the Fe2–Fe2 pairs at 3.90 Å. The spins form alternating (110) layers, 2.8 Å apart.", "This is the lowest state found from 15 collinear starts. The list's distances and energies, per Fe or Ru atom, are from rougher runs with fewer k-points, on the structure relaxed from parallel spins. With the two compared states relaxed and with the full k-points, this state lies 53 meV per Fe or Ru atom below parallel spins. The list leaves out further states, from −16.5 up."]}}